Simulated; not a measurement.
{"formula": "Pd2TiSi", "space_group": "Cmcm", "property": "plasma frequency and Fermi velocity", "method": {"name": "r²SCAN", "program": "The DFT code and BoltzTraP2 26.3.1", "known_error": "In our tests on 28 metals, its plasma frequencies missed the measured ones by 13% in the median and were mostly too high, most of all in the magnets Fe and FeSn, at 1.7 and 2.6 times the measured."}, "notes": ["BoltzTraP2 interpolated the bands from 1876 irreducible k-points. The sums over the Fermi surface are at 300 K, without spin–orbit coupling. The plasma frequency is Drude's, unscreened. All electrons are taken to have one mean free path λ, which isn't calculated. Correlations that make electrons heavier are left out."], "values": {"plasma_frequency_eV": 3.48, "rms_fermi_velocity_1e5_m_per_s": 2.98, "resistivity_times_mean_free_path_1e-16_ohm_m2": 13.3, "lowest_plasma_frequency_eV": 2.8, "highest_plasma_frequency_eV": 3.8, "resistivity_times_mean_free_path_along_best_axis_1e-16_ohm_m2": 11.8, "resistivity_times_mean_free_path_along_worst_axis_1e-16_ohm_m2": 17.5}, "structure": {"cell": {"a": 3.666, "b": 9.369, "c": 6.919}, "sites": [["Pd", "8f", 0, 0.1379, 0.0516], ["Ti", "4c", 0, 0.445, 0.25], ["Si", "4c", 0, 0.731, 0.25]], "relaxed_in": "r²SCAN", "starting_structure": "a calculated one from the Alexandria database"}, "ground_state": {"method": "r²SCAN", "program": "dft", "energy_above_hull_meV_per_atom": 94, "magnetic_order": "none"}, "notes_on_the_results": {"notes": ["The plasma frequency is 3.80 eV along a, 3.76 along c and 2.80 along b, with a root mean square of 3.48. On their own k-mesh, these sums have 0.78 states per eV and atom at the Fermi level.", "The resistivity times λ is 11.8 × 10⁻¹⁶ Ω m² along c, 12.0 along a and 17.5 along b, with a harmonic mean of 13.3."]}, "run_times": {"this_property": ["r²SCAN single point with band energies (8 atoms, 432 k-points, bands at 120 k-points): 20 s on 4 vCPUs (Intel Xeon).", "r²SCAN single point with band energies, 7 runs (8 atoms, 432 k-points): from 9 s (bands at 283 k-points) to 16 s (bands at 938 k-points) on 16 vCPUs (AMD EPYC), summing to 87 s.", "BoltzTraP2, band interpolation and Boltzmann transport, 4 runs (8 atoms, 6 bands): from 3 s (283 irreducible k-points) to 20 s (1,876 irreducible k-points) on 4 vCPUs (Intel Xeon), summing to 33 s.", "Together these used 27 vCPU-minutes."]}}